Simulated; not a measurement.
{"formula": "RbCeCuSe3", "space_group": "Cmcm", "property": "spin–orbit splittings at the band edges", "method": {"name": "r²SCAN with spin–orbit coupling", "program": "dft", "known_error": "In our tests on 11 semiconductors with no atom heavier than tellurium, r²SCAN's split-off energies were typically 5% under the measured ones (in Carrier and Wei, arXiv:cond-mat/0403409), while its gaps are usually too narrow, and its spin splittings have had only one test against measurement (Sakano et al., arXiv:1205.3005)."}, "notes": ["The bands, and so the gap, were made self-consistent with spin–orbit coupling, with no atom moved.", "The crystal has an inversion, which with time reversal keeps every level twofold, so no band's spins are split.", "Coordinates of k are in the reciprocal axes of the conventional cell.", "The remaining notes are on the crystal's structure and ground state.", "r²SCAN leaves the 4f electron of trivalent Ce at the Fermi level, which can make an insulator a metal. A partly filled 4f shell has several states in r²SCAN, and a calculation can end in one that is up to 0.1 eV per atom above the lowest.", "r²SCAN+rVV10 puts Cu's and Ag's filled d levels too high, so such a compound's gap is typically 0.6 to 1.1 eV too narrow, and can close."], "caution": "The crystal's structure or ground state is in some doubt; see the notes after the results.", "values": {"r²SCAN_gap_without_the_coupling_eV": 0.79, "r²SCAN_gap_with_the_coupling_eV": 0.71, "valence_top_at": "Γ", "conduction_bottom_at": "zone-boundary point k = (0.5, 0.5, 0)", "valence_spin_splitting_meV": 0, "valence_spin_splitting_coefficient_α_eV_Å": 0, "conduction_spin_splitting_meV": 0, "conduction_spin_splitting_coefficient_α_eV_Å": 0}, "structure": {"cell": {"a": 4.15, "b": 14.789, "c": 10.767}, "sites": [["Rb", "4c", 0, 0.2571, 0.25], ["Ce", "4a", 0, 0, 0], ["Cu", "4c", 0, 0.5346, 0.25], ["Se", "4c", 0, 0.9398, 0.25], ["Se", "8f", 0, 0.3752, 0.5626]], "relaxed_in": "r²SCAN+rVV10", "starting_structure": "a calculated one from the Alexandria database"}, "ground_state": {"method": "r²SCAN+rVV10", "program": "dft", "energy_above_hull_meV_per_atom": 0, "magnetic_order": "none"}, "notes_on_the_results": {"notes": ["Without the coupling, neither edge is a threefold level that lies clear of the other bands, so no split-off energy is given.", "The remaining notes are on the crystal's structure and ground state.", "Its Ce comes out tetravalent, with no moment, which is doubtful in a compound without N, O, F or Cl: in our tests Ce was trivalent in all 30 such compounds that had a gap and a measured structure, though most of their formulas ask for that. So the real crystal, if it exists, may have moments on Ce, and then a narrower gap or none, whatever the method's usual error."]}, "run_times": {"this_property": ["r²SCAN single point, 2 runs (12 atoms): 12 s (48 k-points) and 17 s (120 k-points) on 4 vCPUs (Intel Xeon 6975P-C).", "r²SCAN single point with band energies, 2 runs (12 atoms, 96 k-points): 19 s (bands at 8 k-points) and 65 s (bands at 99 k-points) on 4 vCPUs (Intel Xeon 6975P-C).", "r²SCAN+SOC single point with band energies (12 atoms, 81 k-points, with a search for the band edges over many further k-points): 16 s on 16 vCPUs (Intel Xeon).", "Together these used 12 vCPU-minutes."]}}